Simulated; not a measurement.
{"formula": "Cs3AsS4", "space_group": "Pnma", "property": "point defect", "of": {"defect": "S vacancy", "site": ["S", "4c", 0.2129, 0.25, 0.746]}, "method": {"name": "DD-RSH-CAM supercell at one k-point, with the atoms held where r²SCAN+rVV10 left them after a search in PBEsol, and corrected for its size", "program": "VASP 6.6.1, with our DFT code for the band gap and the permittivities, and pydefect 0.10.1 for the correction", "known_error": "Seven anion vacancies' levels were 0.2 eV from measured ones on average."}, "notes": ["The remaining notes are on the crystal's structure and ground state.", "The gap in r²SCAN+rVV10 is typically 20 to 30% too narrow, by our tests."], "caution": "Some of these results are doubtful; see the notes after them.", "structure": {"cell": {"a": 9.691, "b": 11.579, "c": 9.68}, "sites": [["Cs", "4c", 0.1577, 0.25, 0.0938], ["Cs", "8d", 0.0373, 0.5391, 0.2956], ["As", "4c", 0.2255, 0.25, 0.522], ["S", "4c", 0.018, 0.25, 0.4343], ["S", "4c", 0.2129, 0.25, 0.746], ["S", "8d", 0.1682, 0.5948, 0.9551]], "relaxed_in": "r²SCAN+rVV10", "starting_structure": "a calculated one from the Alexandria database"}, "values": {"host_band_gap_eV": 4.83, "stable_charges": [2, 1, 0], "further_charges_may_be_stable": true, "transition_levels": [{"charges": "+2/+1", "above_valence_band_eV": 0.99, "below_conduction_band_eV": 3.84}, {"charges": "+1/0", "above_valence_band_eV": 1.81, "below_conduction_band_eV": 3.01}]}, "ground_state": {"method": "r²SCAN+rVV10", "program": "our DFT code", "energy_above_hull_meV_per_atom": 0, "magnetic_order": "none"}, "notes_on_the_results": {"notes": ["From another starting structure this defect rearranged the whole cell, so a lower form exists, its energies are upper limits, and its levels may be wrong.", "Charges from +2 to 0 were calculated, in a supercell of 64 atoms whose images lie 13.7 Å apart. There, at one mean-value k-point, away from Γ, VASP relaxed seven defect structures with PBEsol, and then, with r²SCAN+rVV10, the best at each charge that the defect held. A relaxation stops, often at its first step in the second functional, once it is predicted to gain under 4 meV more in the first or 8 meV in the second, and that gain is counted. One that runs out of steps may have up to 50 meV left. The size correction (after Kumagai and Oba) uses a static permittivity of 6.5 to 8.5 by axis. Of three sites it is on the one that is lowest at a charge of +2, by 0.12 and 0.13 eV in PBEsol. Its other charges were started only there, and on another site its levels may differ.", "VASP then ran DD-RSH-CAM on three of the defect's structures and on the perfect cell, with the atoms held. Those are the states that were stable in r²SCAN or might become so, and the hybrid hasn't tested any other charge. The valence-band top is the perfect cell's highest level, moved by r²SCAN's step from its k-point to the true top, and the gap of 4.8 eV is DD-RSH-CAM's by our DFT code. DD-RSH-CAM's share of exact exchange falls from 100% at short range to 28% at long range, which is the inverse of the crystal's electronic permittivity, and is half way between at 0.4 Å.", "As the Fermi level rises through the gap, the defect's charge goes from +2 to +1, then 0. (+2/+1) lies 0.99 eV above the valence-band top and 3.84 eV below the conduction-band bottom. (+1/0) lies 1.81 eV above the valence-band top and 3.01 eV below the conduction-band bottom. No negative state was found to be stable in the gap.", "Counting from the valence-band top, the study from r²SCAN+rVV10's energies, in HSE06's gap of 3.5 eV, has (+2/+1) at 0.19 eV; (+1/0) at 0.97 eV. That puts (+2/+1) 3.28 eV and (+1/0) 2.50 eV below HSE06's conduction-band bottom.", "At a charge of +2, its nearest As (at first 2.17 Å away) moves about 0.5 Å outwards. At a charge of +1, with one unpaired electron and 98% of the atoms' spin on one As and three S, its nearest As (at first 2.17 Å away) moves about 0.05 Å outwards. At a charge of 0, its nearest As (at first 2.17 Å away) moves about 0.2 Å inwards.", "No run was made at a negative charge, since the search stops where PBEsol shows no level of the defect's own for more electrons, so such a state isn't ruled out.", "In the study in r²SCAN, the last hole at a charge of +2 is bound hardly more deeply, if at all, than one that traps itself in the perfect crystal, which gains 0.51 eV with its self-interaction avoided. So it may belong or pass to the host, and that charge may not be stable.", "The remark that a lower form exists rests on a run at a charge of −2, beyond the charges that were calculated here. So a further charge may be stable, but that doesn't show a lower form at any of these."]}, "run_times": {"this_property": ["Our DFT code, r²SCAN DFPT permittivity and Born charges with their ground state (32 atoms, 3×3×3 k-mesh, further k-points of its own for the field's response): 87 s on 16 vCPUs (Intel Xeon).", "Our DFT code, RPA@r²SCAN dielectric matrix at one q-point with its ground state (32 atoms, 1 k-point, 4,531 empty bands, 100 eV screening cutoff): 11 min on 16 vCPUs (Intel Xeon).", "Our DFT code, DD-RSH-CAM single point (32 atoms, 4 k-points): 2.4 min on 32 vCPUs (Intel Xeon).", "Our DFT code, r²SCAN single point (32 atoms, 8 k-points): 21 s on 4 vCPUs (Intel Xeon).", "Our DFT code, r²SCAN single point (32 atoms, 36 k-points): 8 s on 16 vCPUs (AMD EPYC).", "Our DFT code, r²SCAN single point with band energies, 3 runs (32 atoms): from 9 s (3×3×3 k-mesh, bands at 4 k-points) to 41 s (8 k-points, bands at 46 k-points) on 16 vCPUs, summing to 64 s.", "Our DFT code, HSE06 single point (32 atoms, 4 k-points): 92 s on 32 vCPUs (Intel Xeon).", "Our DFT code, r²SCAN DFPT Γ-point phonons, permittivity and Born charges with their ground state (32 atoms, 3×3×3 k-mesh, further k-points of its own for the field's response): 3.9 min on 16 vCPUs (Intel Xeon).", "pydefect, finite-size charge corrections, 10 runs: 1 to 3 s each on 4 vCPUs (AMD EPYC), summing to 20 s.", "Its runs, timed or not, include those on the perfect crystal, and the semilocal search for the defect's structures."]}}